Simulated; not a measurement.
{"formula": "YAlO3", "space_group": "P6_3/mmc", "property": "formation and cohesive energy", "units": {"formation energy": "eV per atom", "cohesive energy": "eV per atom"}, "notes": ["These energies are for 0 K, without zero-point motion, and without spin–orbit coupling unless their method names it.", "The starting structure is a calculated one from the Materials Project, with 10 atoms in the primitive cell.", "This hexagonal YAlO₃ follows an early report. A later study finds that compound to hold carbonate.", "A method without structure_from relaxed the crystal itself. Its time sums all of its runs on this crystal, with any search of magnetic orders. A method with structure_from starts from that ground state, whose runs its time leaves out, and so does one with relaxed_again_from, which then relaxes the crystal by its own method. Runs on elements and free atoms, which many crystals share, are mostly left out too. Machines differ, so like runs' times can differ severalfold. K-points are counted before symmetry."], "calculated": {"the local density approximation": [{"method": "LDA", "program": "our DFT code", "notes": ["Its PAW files were made for PBE, and in tests two programs' LDA formation energies typically differed by 0.01 eV per atom, and by 0.02 in oxides."], "values": {"formation energy": -3.614}, "vCPU_hours": 0.054, "longest_run": "Our DFT code, LDA single point (10 atoms, 484 k-points): 16 s on 4 vCPUs (Intel Xeon)"}], "GGAs": [{"method": "BLYP", "program": "our DFT code", "values": {"formation energy": -3.426}, "vCPU_hours": 0.047, "longest_run": "Our DFT code, BLYP single point with band energies (10 atoms, 98 k-points, bands at 58 k-points): 9 s on 4 vCPUs (AMD EPYC)"}, {"method": "PBE", "program": "VASP 6.6.1", "values": {"formation energy": -3.226}}, {"method": "PBE", "program": "our DFT code", "values": {"formation energy": -3.223}, "vCPU_hours": 0.052, "longest_run": "Our DFT code, PBE single point (10 atoms, 484 k-points): 16 s on 4 vCPUs (Intel Xeon)"}, {"method": "PBEsol", "program": "our DFT code", "values": {"formation energy": -3.316}, "vCPU_hours": 0.049, "longest_run": "Our DFT code, PBEsol relaxation (10 atoms, 98 k-points, 6 steps): 10 s on 4 vCPUs (Intel Xeon)"}, {"method": "PBEsol", "program": "VASP 6.6.1", "values": {"formation energy": -3.325}}, {"method": "revPBE", "program": "our DFT code", "values": {"formation energy": -3.06}, "vCPU_hours": 0.048, "longest_run": "Our DFT code, revPBE single point with band energies (10 atoms, 98 k-points, bands at 58 k-points): 9 s on 4 vCPUs (AMD EPYC)"}, {"method": "RPBE", "program": "our DFT code", "values": {"formation energy": -3.042}, "vCPU_hours": 0.05, "longest_run": "Our DFT code, RPBE single point with band energies (10 atoms, 98 k-points, bands at 58 k-points): 10 s on 4 vCPUs (AMD EPYC)"}], "GGAs with dispersion forces": [{"method": "BEEF-vdW", "program": "VASP 6.6.1", "values": {"formation energy": -3.276}}, {"method": "optB86b-vdW", "program": "VASP 6.6.1", "values": {"formation energy": -3.451}}, {"method": "PBE+D3", "program": "our DFT code", "values": {"formation energy": -3.305}, "vCPU_hours": 0.061, "longest_run": "Our DFT code, PBE+D3 single point (10 atoms, 98 k-points, spin-polarised): 12 s on 4 vCPUs (Intel Xeon)"}, {"method": "rev-vdW-DF2", "program": "VASP 6.6.1", "values": {"formation energy": -3.443}}, {"method": "revPBE+D3", "program": "our DFT code", "values": {"formation energy": -3.22}, "vCPU_hours": 0.066, "longest_run": "Our DFT code, revPBE+D3 single point with band energies (10 atoms, 98 k-points, bands at 58 k-points): 16 s on 4 vCPUs (Intel Xeon)"}, {"method": "rVV10", "program": "VASP 6.6.1", "values": {"formation energy": -3.453}}, {"method": "vdW-DF-cx", "program": "VASP 6.6.1", "values": {"formation energy": -3.392}}, {"method": "vdW-DF2", "program": "VASP 6.6.1", "values": {"formation energy": -3.621}}, {"method": "vdW-DF3-opt2", "program": "VASP 6.6.1", "values": {"formation energy": -3.479}}], "meta-GGAs": [{"method": "LAK", "program": "VASP 6.6.1", "values": {"formation energy": -3.493}, "notes_on_the_results": {"notes": ["Its formation energy is from hcp Y (space group P6_3/mmc, ferromagnetic in LAK, unlike the real metal), fcc Al (space group Fm-3m) and O₂ molecules."]}}, {"method": "MS2", "program": "VASP 6.6.1", "values": {"formation energy": -3.346}, "notes_on_the_results": {"notes": ["Its formation energy is from hcp Y (space group P6_3/mmc, ferromagnetic in MS2, unlike the real metal), fcc Al (space group Fm-3m) and O₂ molecules."]}}, {"method": "revTPSS", "program": "VASP 6.6.1", "notes": ["In our tests this functional took one or more elements, which it isn't run on, to energies that seem too low by over 0.1 eV per atom. A compound could do the same."], "values": {"formation energy": -3.286}}, {"method": "r²SCAN", "program": "our DFT code", "values": {"formation energy": -3.525, "cohesive energy": 6.77}, "vCPU_hours": 0.053, "longest_run": "Our DFT code, r²SCAN single point (10 atoms, 98 k-points, spin-polarised): 14 s on 4 vCPUs (Intel Xeon)", "notes_on_the_results": {"notes": ["Its formation energy is from hcp Y (space group P6_3/mmc, ferromagnetic in r²SCAN, unlike the real metal; the moments lower it by about 40 meV per atom), fcc Al (space group Fm-3m) and O₂ molecules."]}}, {"method": "r²SCAN", "program": "VASP 6.6.1", "values": {"formation energy": -3.533, "cohesive energy": 6.76}, "notes_on_the_results": {"notes": ["Its formation energy is from hcp Y (space group P6_3/mmc, ferromagnetic in r²SCAN, unlike the real metal; the moments lower it by about 40 meV per atom), fcc Al (space group Fm-3m) and O₂ molecules."]}}, {"method": "r²SCAN", "program": "ABINIT 10.8.3", "notes": ["With this program's PAW files, the formation energies of some oxides, nitrides and fluorides lay 0.04 to 0.07 eV per atom from another program's in tests."], "values": {"formation energy": -3.519}, "notes_on_the_results": {"notes": ["Its formation energy is from hcp Y (space group P6_3/mmc, ferromagnetic in r²SCAN, unlike the real metal; the moments lower it by about 40 meV per atom), fcc Al (space group Fm-3m) and O₂ molecules."]}}, {"method": "r²SCAN+D3", "program": "our DFT code", "values": {"formation energy": -3.567}, "vCPU_hours": 0.047, "longest_run": "Our DFT code, r²SCAN+D3 relaxation (10 atoms, 98 k-points, 5 steps): 10 s on 4 vCPUs (Intel Xeon)", "notes_on_the_results": {"notes": ["Its formation energy is from hcp Y (space group P6_3/mmc, ferromagnetic in r²SCAN+D3, unlike the real metal; the moments lower it by about 40 meV per atom), fcc Al (space group Fm-3m) and O₂ molecules."]}}, {"method": "r²SCAN+D4", "program": "our DFT code", "values": {"formation energy": -3.573}, "vCPU_hours": 0.048, "longest_run": "Our DFT code, r²SCAN+D4 single point (10 atoms, 484 k-points): 10 s on 4 vCPUs (Intel Xeon)", "notes_on_the_results": {"notes": ["Its formation energy is from hcp Y (space group P6_3/mmc, ferromagnetic in r²SCAN+D4, unlike the real metal; the moments lower it by about 40 meV per atom), fcc Al (space group Fm-3m) and O₂ molecules."]}}, {"method": "r²SCAN+rVV10", "program": "our DFT code", "values": {"formation energy": -3.581, "cohesive energy": 6.91}, "vCPU_hours": 0.052, "longest_run": "Our DFT code, r²SCAN+rVV10 single point (10 atoms, 484 k-points): 10 s on 4 vCPUs (Intel Xeon)", "notes_on_the_results": {"notes": ["Its formation energy is from hcp Y (space group P6_3/mmc, ferromagnetic in r²SCAN+rVV10, unlike the real metal; the moments lower it by about 40 meV per atom), fcc Al (space group Fm-3m) and O₂ molecules."]}}, {"method": "SCAN", "program": "VASP 6.6.1", "values": {"formation energy": -3.569}, "notes_on_the_results": {"notes": ["Its formation energy is from hcp Y (space group P6_3/mmc, ferromagnetic in SCAN, unlike the real metal), fcc Al (space group Fm-3m) and O₂ molecules."]}}], "hybrid functionals": [{"method": "B3LYP", "program": "our DFT code", "values": {"formation energy": -3.605}, "vCPU_hours": 0.16, "longest_run": "Our DFT code, B3LYP relaxation (10 atoms, 50 k-points, 5 steps): 16 s on 16 vCPUs (Intel Xeon)", "notes_on_the_results": {"notes": ["Its formation energy is from hcp Y (space group P6_3/mmc, antiferromagnetic in the lowest state that our search found in B3LYP, unlike the real metal), fcc Al (space group Fm-3m) and O₂ molecules."]}}, {"method": "HSE06", "program": "our DFT code", "values": {"formation energy": -3.371}, "vCPU_hours": 0.15, "longest_run": "Our DFT code, r²SCAN single point (10 atoms, 98 k-points, spin-polarised): 14 s on 4 vCPUs (Intel Xeon)", "notes_on_the_results": {"notes": ["Its formation energy is from hcp Y (space group P6_3/mmc, ferromagnetic in the lowest state that our search found in HSE06, unlike the real metal; the moments lower it by about 50 meV per atom), fcc Al (space group Fm-3m) and O₂ molecules."]}}, {"method": "HSE06", "program": "VASP 6.6.1", "values": {"formation energy": -3.371}, "notes_on_the_results": {"notes": ["Its formation energy is from hcp Y (space group P6_3/mmc, ferromagnetic in the lowest state that our search found in HSE06, unlike the real metal; the moments lower it by about 50 meV per atom), fcc Al (space group Fm-3m) and O₂ molecules."]}}, {"method": "HSE06+D3", "program": "our DFT code", "values": {"formation energy": -3.46}, "vCPU_hours": 0.18, "longest_run": "Our DFT code, r²SCAN+rVV10 single point with band energies (10 atoms, 98 k-points, bands at 6 k-points): 14 s on 4 vCPUs (Intel Xeon)", "notes_on_the_results": {"notes": ["Its formation energy is from hcp Y (space group P6_3/mmc, antiferromagnetic in the lowest state that our search found in HSE06+D3, unlike the real metal), fcc Al (space group Fm-3m) and O₂ molecules."]}}, {"method": "HSEsol", "program": "our DFT code", "values": {"formation energy": -3.47}, "vCPU_hours": 0.22, "longest_run": "Our DFT code, HSEsol relaxation (10 atoms, 50 k-points, 5 steps): 26 s on 16 vCPUs (AMD EPYC)", "notes_on_the_results": {"notes": ["Its formation energy is from hcp Y (space group P6_3/mmc, ferromagnetic in the lowest state that our search found in HSEsol, unlike the real metal), fcc Al (space group Fm-3m) and O₂ molecules."]}}, {"method": "PBE0", "program": "our DFT code", "values": {"formation energy": -3.389}, "vCPU_hours": 0.15, "longest_run": "Our DFT code, r²SCAN single point (10 atoms, 98 k-points, spin-polarised): 14 s on 4 vCPUs (Intel Xeon)", "notes_on_the_results": {"notes": ["Its formation energy is from hcp Y (space group P6_3/mmc, ferromagnetic in the lowest state that our search found in PBE0, unlike the real metal), fcc Al (space group Fm-3m) and O₂ molecules."]}}, {"method": "r²SCAN0", "program": "our DFT code", "values": {"formation energy": -3.586}, "vCPU_hours": 0.18, "longest_run": "Our DFT code, r²SCAN0 relaxation (10 atoms, 50 k-points, 5 steps): 18 s on 16 vCPUs (Intel Xeon)", "notes_on_the_results": {"notes": ["Its formation energy is from hcp Y (space group P6_3/mmc, antiferromagnetic in the lowest state that our search found in r²SCAN0, unlike the real metal), fcc Al (space group Fm-3m) and O₂ molecules."]}}, {"method": "r²SCANh", "program": "our DFT code", "values": {"formation energy": -3.55}, "vCPU_hours": 0.24, "longest_run": "Our DFT code, r²SCANh relaxation (10 atoms, 50 k-points, 5 steps): 26 s on 16 vCPUs (Intel Xeon)", "notes_on_the_results": {"notes": ["Its formation energy is from hcp Y (space group P6_3/mmc, ferromagnetic in the lowest state that our search found in r²SCANh, unlike the real metal; the moments lower it by about 75 meV per atom), fcc Al (space group Fm-3m) and O₂ molecules."]}}]}, "without_a_value": [{"methods": ["AM05 in VASP"], "why": "Our set-up doesn't run it."}, {"methods": ["optB88-vdW in VASP"], "why": "Our set-up doesn't run it."}, {"methods": ["r²SCAN-L in VASP"], "why": "Our set-up doesn't run it."}, {"methods": ["OFR2 in VASP"], "why": "Our set-up doesn't run it."}]}